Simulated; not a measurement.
{"formula": "C19H20INO3", "space_group": "P1", "property": "refractive index and optical absorption", "method": {"name": "r²SCAN+rVV10 by independent particles, moved to HSE06's gap, without excitons, local fields, phonons or spin–orbit coupling", "program": "dft", "known_error": "In our tests on three crystals of molecules or rare-gas atoms the refractive index was 6 to 9% too high, partly because their relaxed cells are denser than the measured ones."}, "notes": ["The onsets rest on HSE06's gap, which is too narrow in such crystals, and leave out excitons, which lower a real edge and so take back much of that error, or reverse it. In our two tests, that gap lay 0.3 and 0.4 eV above the measured edge of absorption.", "Coordinates of k are in the reciprocal axes of the conventional cell."], "caution": "The crystal's structure or ground state is in some doubt; see the notes after the results.", "values": {"refractive_index_at_long_wavelengths": 2.02, "electronic_permittivity": 4.23, "refractive_index_at_589_nm": 2.63, "refractive_index_at_589_nm_by_polarisation": {"at 45° from a": 2.01, "at 3° from c": 2.0, "at 46° from a": 3.88}, "birefringence_at_long_wavelengths": 0.946, "birefringence_at_589_nm": 1.884, "abbe_number": null, "onset_of_direct_absorption_at_1_per_μm_eV": 2.01, "onset_above_band_gap_eV": 0.0, "onset_of_direct_absorption_at_10_per_μm_eV": 2.04, "direct_absorption_at_589_nm_per_μm": 24, "efficiency_of_an_ideal_solar_cell_0.5_μm_thick_by_direct_absorption_percent": 22.6}, "structure": {"cell": {"a": 6.199, "b": 8.166, "c": 9.17, "alpha": 67.25, "beta": 89.15, "gamma": 86.97}, "sites": [["C", "1a", 0, 0, 0], ["C", "1a", 0.0142, 0.4808, 0.1515], ["C", "1a", 0.0537, 0.5128, 0.9905], ["C", "1a", 0.1136, 0.0787, 0.6866], ["C", "1a", 0.1535, 0.5524, 0.2294], ["C", "1a", 0.1835, 0.092, 0.9421], ["C", "1a", 0.2414, 0.1321, 0.783], ["C", "1a", 0.283, 0.6119, 0.7581], ["C", "1a", 0.3215, 0.6487, 0.1513], ["C", "1a", 0.3656, 0.6764, 0.9915], ["C", "1a", 0.4972, 0.2583, 0.5799], ["C", "1a", 0.5411, 0.7796, 0.9083], ["C", "1a", 0.6873, 0.8442, 0.9787], ["C", "1a", 0.7019, 0.3176, 0.1475], ["C", "1a", 0.7359, 0.3574, 0.9862], ["C", "1a", 0.8381, 0.3813, 0.228], ["C", "1a", 0.8706, 0.9442, 0.9049], ["C", "1a", 0.9081, 0.4541, 0.9078], ["C", "1a", 0.9308, 0.9849, 0.747], ["H", "1a", 0.1049, 0.9423, 0.374], ["H", "1a", 0.1184, 0.5351, 0.3506], ["H", "1a", 0.1598, 0.1058, 0.5653], ["H", "1a", 0.1832, 0.7179, 0.6711], ["H", "1a", 0.2502, 0.4849, 0.7531], ["H", "1a", 0.2671, 0.0968, 0.142], ["H", "1a", 0.3573, 0.9297, 0.3825], ["H", "1a", 0.3787, 0.3442, 0.4933], ["H", "1a", 0.4523, 0.6334, 0.7315], ["H", "1a", 0.4243, 0.7065, 0.211], ["H", "1a", 0.53, 0.1363, 0.5589], ["H", "1a", 0.558, 0.8082, 0.7834], ["H", "1a", 0.5677, 0.2391, 0.207], ["H", "1a", 0.6446, 0.3283, 0.5697], ["H", "1a", 0.6259, 0.3098, 0.9224], ["H", "1a", 0.6728, 0.819, 0.1036], ["H", "1a", 0.8139, 0.3568, 0.3518], ["H", "1a", 0.839, 0.9404, 0.6708], ["H", "1a", 0.9259, 0.4848, 0.7827], ["H", "1a", 0.9543, 0.969, 0.1222], ["O", "1a", 0.2327, 0.0121, 0.3394], ["O", "1a", 0.3134, 0.1451, 0.0298], ["O", "1a", 0.4244, 0.22, 0.7371], ["N", "1a", 0.2348, 0.6028, 0.9179], ["I", "1a", 0.7424, 0.769, 0.4478]], "relaxed_in": "r²SCAN+rVV10", "starting_structure": "a measured one from the Crystallography Open Database"}, "ground_state": {"method": "r²SCAN+rVV10", "program": "dft", "energy_above_hull_meV_per_atom": 180, "magnetic_order": "none"}, "notes_on_the_results": {"notes": ["Every transition is moved up by 0.54 eV, which makes the least direct gap 2.01 eV, as in HSE06. That is also its band gap.", "The transition across r²SCAN+rVV10's least direct gap, at the zone-boundary point k = (0, 0, 0.5), is allowed: its Kane energy 2|p|²/m is 1.46 eV, as a mean over polarisations.", "Some polarisation reaches 1 per μm at 2.01 eV, and at 2.84 eV all of them do, a spread of 0.83 eV. The first polarisation lies at 20° from a and the last at 38° from b, 74° apart.", "Up to 9 eV, the mean ε₂, smoothed by 0.1 eV, has 6 peaks, of which the lowest in energy and the most prominent are 5.1 at 2.1 eV, 2.8 at 4.7 eV, 3.1 at 6.0 eV and 2.5 at 8.0 eV.", "Light of 589 nm lies above the direct gap, so the index there is the real part of a complex one, which we haven't tested and which can change fast with the wavelength. The mean index doesn't rise from 656 nm to 486, where it is 2.47 and 2.08, so it has no Abbe number.", "The mean indices, the absorption, its onsets and the efficiency are from n and k averaged over the three principal polarisations, whose permittivities are the eigenvalues of the complex tensor. The electronic permittivity is the mean of those eigenvalues in the static limit, and so needn't be the mean index squared. At 589 nm the three polarisations have indices of 1.77, 2.00 and 4.12, and coefficients 4πk/λ of 1.2, 0.23 and 70 per μm. The principal polarisations aren't all linear here, so their indices differ from those of linear ones, which give the birefringence. The onsets that are given for single polarisations are for linear ones, which needn't be these. Where the polarisations differ much, a real film or powder can be far from their mean, depending on its grains' size and orientation.", "Sunlight (AM1.5G) offers 14.4 mA/cm² above the band gap of 2.01 eV, of which a film 500 nm thick on a mirror, with no reflection at its front, absorbs 14.4. With only the radiative loss of a perfect absorber with that gap, a film's efficiency would be 22.6%.", "Local fields, which are strong in a molecule or a molecular ion, would lower the index most along its bonds, and can halve the birefringence, though they hardly changed a carbonate's. If p, d or f levels of I form a band edge, spin–orbit coupling mixes them, which can shrink the spread between polarisations.", "The remaining notes are on the crystal's structure and ground state.", "In our tests on crystals of molecules, so narrow a gap in r²SCAN+rVV10 was typically 25 to 40% narrower than HSE06's, which may itself be too narrow."]}, "run_times": {"this_property": ["HSE06 single point with band energies (44 atoms, 45 k-points, bands at 7 k-points): 1.7 min on 32 vCPUs (Intel Xeon).", "r²SCAN+rVV10 single point with independent-particle optics (44 atoms, 45 k-points, 173 bands, k·p interpolation between the k-points): 72 s on 16 vCPUs (Intel Xeon).", "r²SCAN+rVV10 single point with independent-particle optics (44 atoms, 45 k-points, 1 k-point for the optics, 53 empty bands): 72 s on 16 vCPUs (Intel Xeon).", "Together these used 93 vCPU-minutes."]}}